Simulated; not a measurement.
{"material": "amorphous Sb₂₂Ge₈Te₇₀", "family": "selector and phase-change alloys", "design": {"base": "Te", "second": "Ge", "second_percent": 8, "third": "Sb", "third_percent": 22, "fourth": null, "fourth_percent": 0}, "nominal_atomic_percent": {"Ge": 8.0, "Sb": 22.0, "Te": 70.0}, "method": "One cell of this glass, which learned potentials quenched from the melt and DFT then relaxed. One cell's values scatter about the glass's. The melts were cooled under a load, which was chosen to bring six trial glasses near their measured densities. So fast a quench leaves more disorder than a real glass has, and the composition may really crystallise or unmix. VASP then calculated the cells in r²SCAN+rVV10 at one k-point, without spin. A cell counts as relaxed if no force is over 0.15 eV/Å. A learned potential proposes how the ions follow a strain or a field, and directions in which it slides are pinned. That can leave one cell's modulus a fifth too high. The moduli are Voigt's averages, an upper bound. Neighbours are counted within 0.4 Å of the sum of their covalent radii but not across four-membered rings, and their means are over the atoms. The mean bond length averages each kind of bond's median. The formation energy is from the elements' crystals and molecules, whose runs had their own cutoff and k-meshes, with no correction. The electrons' responses are plain r²SCAN's. The spectrum is of independent electrons on a finer mesh, with the empty bands raised by HSE06's shift. Tauc's line is fitted where α is 100,000 to 400,000 per cm. The index is at 1550 nm, from that spectrum alone. The index leaves out the defects' absorption, below the Tauc gap or under 0.25 eV in r²SCAN. A nearly gapless cell's index can be a fifth from the others'.", "check_against_measurements": {"summary": "Against measurements on chalcogenide films and glasses, this method's mean error, and its root-mean-square error in a change, were: density 3% low and 4% (32 cases, and 1 with no value); Young's modulus 14% low and 20% (32 cases); index 7% high and 11% (18 cases); dielectric constant κ 4% high and 24% (8 cases, and 2 with no value); Tauc gap 22% low and 29% (27 cases). Over amorphous materials of all sorts, they were 1% high and 2% for 50 bond lengths, and 1% high and 13% for 53 coordination numbers. Between like materials the Tauc gap did no better than predicting no change. There were too few cases to judge dielectric constant κ. No formation energy or thermal conductivity was compared.", "properties": {"density": {"bar": "met", "least_change_taken_as_resolved": "10%"}, "Young's modulus": {"bar": "missed, with an error in a change of 20%, against a bar of 13% and 44% for predicting no change", "least_change_taken_as_resolved": "22%"}, "refractive index": {"bar": "missed, with an error in a change of 11%, against a bar of 3.5% and 22% for predicting no change", "least_change_taken_as_resolved": "13%"}, "mean bond length": {"bar": "missed, with an error in a change of 2.7% among films, against a bar of 2% and 22% for predicting no change", "least_change_taken_as_resolved": "4%"}, "mean coordination number": {"bar": "missed, with an error in a change of 13% (15% among films), against a bar of 10% and 69% for predicting no change", "least_change_taken_as_resolved": "17%"}}, "failed": {"Tauc gap, between like materials": "an error in a change of 29%, against a bar of 9% and 24% for predicting no change"}}, "atoms_in_the_cell": {"Ge": 8, "Sb": 22, "Te": 70}, "density_g_per_cm3": 5.692, "youngs_modulus_gpa": 19.625, "mean_coordination": 2.52, "mean_bond_length_angstrom": 2.834, "formation_energy_ev_per_atom": 0.034, "bulk_modulus_gpa": 16.357, "shear_modulus_gpa": 7.548, "failures": [], "structure_from_the_learned_potential": {"cubic_cell_side_angstrom": 14.963, "positions_angstrom": {"Ge": [[8.753, 4.382, 2.939], [3.906, 1.973, 5.215], [2.4, 14.133, 4.139], [8.761, 1.82, 6.496], [4.348, 3.044, 10.463], [4.116, 9.495, 10.216], [7.206, 9.379, 12.781], [6.619, 9.948, 1.067]], "Sb": [[1.5, 12.652, 13.396], [13.432, 9.73, 11.95], [0.921, 6.794, 6.815], [8.252, 4.578, 10.052], [10.286, 0.889, 2.815], [3.667, 8.281, 13.835], [2.425, 14.77, 9.879], [9.065, 10.939, 6.135], [10.393, 6.97, 6.578], [4.056, 11.113, 4.241], [5.941, 1.805, 2.822], [7.844, 8.432, 9.18], [3.726, 1.143, 13.935], [0.463, 6.642, 0.765], [7.472, 1.406, 11.81], [14.67, 11.36, 1.907], [0.245, 3.07, 5.287], [0.181, 3.576, 9.336], [14.204, 2.007, 13.289], [12.624, 9.616, 4.782], [0.111, 11.426, 9.605], [11.392, 1.891, 10.643]], "Te": [[5.484, 14.433, 0.691], [6.662, 11.475, 3.189], [12.62, 9.415, 1.967], [13.736, 4.989, 7.101], [4.536, 3.584, 0.995], [2.313, 12.325, 8.1], [8.713, 14.385, 7.734], [11.575, 11.789, 11.226], [3.061, 4.794, 5.337], [8.172, 14.815, 4.31], [5.442, 0.983, 9.174], [11.9, 4.559, 0.749], [5.292, 10.951, 14.015], [12.822, 1.454, 6.073], [7.628, 6.173, 14.482], [1.953, 6.25, 9.897], [3.68, 8.425, 3.368], [11.705, 0.86, 13.718], [0.042, 7.535, 4.194], [2.679, 5.002, 2.607], [4.499, 14.091, 5.638], [5.7, 3.771, 12.552], [9.058, 10.009, 0.155], [10.384, 9.441, 8.169], [12.483, 5.444, 3.319], [2.849, 12.585, 2.088], [10.556, 3.839, 4.738], [13.529, 13.819, 3.038], [9.411, 14.529, 10.419], [8.442, 2.424, 1.177], [4.219, 13.96, 11.98], [6.212, 2.712, 7.059], [5.915, 7.709, 4.985], [14.308, 9.041, 7.81], [1.956, 1.501, 3.192], [9.884, 11.538, 2.422], [5.596, 7.654, 11.344], [10.969, 13.728, 0.938], [7.816, 6.135, 7.266], [10.349, 3.487, 8.469], [13.778, 12.042, 14.253], [4.149, 4.99, 8.735], [7.881, 11.098, 10.812], [14.472, 3.377, 0.753], [2.043, 9.719, 11.721], [13.711, 0.965, 8.653], [13.036, 7.703, 9.867], [9.576, 8.692, 4.43], [7.801, 14.601, 14.053], [5.81, 9.874, 6.78], [11.842, 8.051, 13.554], [9.512, 3.341, 12.435], [0.059, 13.9, 11.288], [1.888, 1.717, 7.138], [0.183, 13.383, 5.384], [1.275, 0.072, 0.025], [14.384, 6.867, 13.171], [9.438, 6.523, 1.549], [5.658, 7.412, 1.251], [6.521, 4.366, 4.229], [5.413, 11.702, 9.567], [13.175, 4.151, 11.405], [11.392, 12.309, 5.158], [9.433, 6.948, 11.026], [12.472, 12.344, 8.656], [2.051, 2.416, 11.513], [2.35, 5.609, 13.859], [1.752, 9.22, 0.824], [0.534, 10.477, 4.94], [3.629, 8.422, 7.902]]}}, "structure_relaxed_by_dft": {"cubic_cell_side_angstrom": 15.265, "positions_angstrom": {"Ge": [[9.104, 4.471, 2.996], [4.197, 1.916, 5.02], [2.322, 14.328, 4.466], [8.781, 1.708, 6.571], [4.254, 3.282, 10.673], [4.241, 9.643, 10.459], [7.367, 9.493, 12.989], [7.073, 10.147, 0.854]], "Sb": [[1.293, 12.994, 13.734], [13.771, 9.937, 12.21], [0.896, 6.904, 6.711], [8.297, 4.509, 10.189], [10.537, 0.882, 3.003], [3.793, 8.61, 14.085], [2.225, 15.208, 10.073], [9.261, 10.749, 6.097], [10.533, 6.83, 6.913], [4.815, 11.671, 4.19], [6.008, 2.157, 2.89], [8.022, 8.414, 9.384], [3.557, 1.195, 14.072], [0.746, 6.708, 0.5], [7.281, 1.024, 12.035], [15.003, 11.663, 1.936], [15.187, 2.997, 5.425], [15.253, 3.756, 9.449], [14.458, 2.029, 13.674], [12.998, 9.701, 5.112], [0.094, 11.734, 9.818], [11.382, 1.812, 11.027]], "Te": [[5.392, 14.95, 0.52], [7.357, 11.784, 2.901], [12.931, 9.588, 2.187], [13.898, 5.253, 7.104], [4.123, 3.545, 1.259], [2.246, 12.754, 8.347], [8.775, 14.563, 7.737], [11.928, 12.085, 11.461], [2.694, 4.673, 5.195], [8.318, 15.101, 4.43], [5.315, 1.204, 9.31], [12.607, 4.934, 0.936], [5.674, 11.255, 14.188], [13.042, 1.233, 6.481], [7.829, 6.063, 14.939], [1.821, 6.403, 9.705], [4.085, 9.066, 3.323], [11.81, 1.35, 14.487], [0.138, 7.817, 3.892], [3.243, 5.763, 2.667], [4.483, 14.611, 5.902], [5.603, 3.707, 12.808], [9.483, 10.031, 14.994], [10.555, 9.462, 8.339], [12.91, 5.516, 3.609], [2.985, 12.926, 2.368], [10.785, 3.998, 4.931], [13.889, 14.028, 3.254], [9.207, 14.662, 10.515], [8.914, 2.476, 1.285], [4.008, 14.332, 12.19], [6.154, 2.712, 7.105], [6.0, 7.976, 5.149], [14.73, 9.298, 7.935], [1.802, 1.421, 3.571], [10.647, 11.268, 2.048], [5.729, 7.793, 11.601], [11.427, 14.336, 0.867], [7.862, 6.123, 7.431], [10.483, 3.347, 8.787], [13.885, 12.278, 14.604], [4.266, 5.3, 9.002], [8.093, 11.102, 10.976], [15.105, 3.558, 0.727], [2.22, 9.954, 12.015], [13.869, 1.078, 9.098], [13.417, 7.997, 10.026], [9.958, 8.423, 4.603], [7.888, 14.922, 14.521], [5.909, 10.033, 7.017], [12.286, 8.114, 13.745], [9.224, 3.067, 12.605], [15.179, 14.223, 11.559], [1.774, 2.44, 7.47], [0.086, 13.506, 5.658], [1.208, 0.036, 0.135], [14.834, 6.953, 13.225], [9.809, 6.556, 1.518], [6.032, 7.669, 1.231], [6.783, 4.575, 4.192], [5.616, 11.855, 9.973], [13.038, 4.017, 12.056], [11.524, 12.23, 5.269], [9.596, 6.825, 11.184], [12.751, 12.491, 8.844], [1.828, 2.657, 11.603], [2.712, 5.888, 13.915], [1.811, 9.436, 0.729], [0.498, 10.613, 4.939], [3.601, 8.757, 8.094]]}}, "run_times": ["melt and quench on a learned NEP in LAMMPS, and an anneal on PET-MAD-S 1.6, 6 runs (100 atoms): 693 to 1,348 s each on 4 vCPUs (AMD EPYC, Intel Xeon).", "r²SCAN+rVV10 relaxation in VASP, 3 runs (100 atoms): 1,289 to 2,481 s each on 16 vCPUs (AMD EPYC, Intel Xeon).", "a step, with no result, 2 runs: 122 to 226 s each on 16 vCPUs (AMD EPYC).", "r²SCAN+rVV10 elastic constants in VASP, 3 runs (100 atoms): 1,591 to 1,724 s each on 16 vCPUs (AMD EPYC).", "HSE06 levels in VASP, 2 runs (100 atoms): 260 to 270 s each on 16 vCPUs (AMD EPYC).", "r²SCAN optical spectrum in VASP, 2 runs (100 atoms): 678 to 971 s each on 16 vCPUs (AMD EPYC)."]}